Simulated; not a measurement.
{"formula": "SrLaGa4", "space_group": "P6/mmm", "property": "surface energy and work function", "of": {"face": "(1 0 -1 2)", "termination": "Ga, with Ga at 0.16 Å and SrLa at 0.56 Å beneath it as cut"}, "method": {"name": "r²SCAN on a slab", "program": "dft", "known_error": "In our r²SCAN tests, work functions were 0.2 eV too low on average and up to 0.7 (37 faces of 16 crystals), and five elements' mean surface energies within 21% of measurement; compounds' are untested."}, "notes": ["The surface stress is rough: in our test on one face of a metal, it went from 0.8 to 1.9 N/m with the mesh and the thickness.", "The cut breaks 11.7 La–Ga (3.31 Å), 11.7 Sr–Ga (3.48 Å) and 3.9 Ga–Ga (2.49 Å) bonds per nm², for the two new faces together.", "The slab is bare and stoichiometric. A learned potential (PET-OMat) chose its cut and starting positions, from which r²SCAN relaxed it. A reconstruction may have been missed, and no other thickness was tried."], "caution": "Some of these results are doubtful; see the notes after them.", "values": {"surface_energy_J_per_m2": 0.92, "work_function_eV": 3.59, "tensile_surface_stress_averaged_over_directions_N_per_m": 0.6, "outer_atoms_move_out_from_slab_middle_A": {"Ga": -0.24}}, "structure": {"cell": {"a": 4.315, "c": 9.22}, "sites": [["Sr", "1a", 0, 0, 0], ["La", "1b", 0, 0, 0.5], ["Ga", "4h", "1/3", "2/3", 0.2634]], "relaxed_in": "r²SCAN", "starting_structure": "a calculated one, made by putting other elements into a structure from the Materials Project or the Crystallography Open Database and relaxing it with the learned potential PET-OMat", "slab": {"atoms": 30, "thickness_A": 14.5, "surface_cell": {"a": 4.32, "b": 11.87, "gamma": 90.0}}}, "ground_state": {"method": "r²SCAN", "program": "dft", "energy_above_hull_meV_per_atom": 0, "magnetic_order": "none"}, "notes_on_the_results": {"notes": ["Those differ slightly, which adds to the error of any difference between the runs, and can by itself fail a check."]}, "run_times": {"this_property": ["The learned potential PET-OMat, first guess at the structure, which DFT may not use (6 atoms): 7 s on 4 vCPUs (Intel Xeon).", "The learned potential PET-OMat, screening and relaxations of candidate slabs, 3 runs (at most 112 atoms): from 43 s (1 face) to 3.9 min (13 faces) on 16 vCPUs (Intel Xeon), summing to 5.3 min.", "r²SCAN relaxation in a fixed cell, 2 runs (cell with vacuum, 5 steps): 23 s (12 atoms, 81 k-points) and 2.2 min (24 atoms, 45 k-points) on 4 vCPUs (Intel Xeon).", "r²SCAN relaxation in a fixed cell, 2 runs (cell with vacuum): 52 s (24 atoms, 36 k-points, 5 steps) and 87 s (48 atoms, 18 k-points, 6 steps) on 16 vCPUs.", "r²SCAN relaxation in a fixed cell (30 atoms, 36 k-points, cell with vacuum, 6 steps): 5 s on one H100 GPU.", "r²SCAN single point, 6 runs: from 10 s (6 atoms, 1,352 k-points) to 2.6 min (30 atoms, 65 k-points, cell with vacuum) on 4 vCPUs, summing to 7.5 min.", "r²SCAN single point, 3 runs: from 48 s (12 atoms, 702 k-points) to 1.7 min (48 atoms, 39 k-points, cell with vacuum) on 16 vCPUs (Intel Xeon), summing to 3.7 min.", "r²SCAN single point (24 atoms, 104 k-points, cell with vacuum): 14 min on 4 vCPUs (AMD EPYC 7R43).", "Together these used 4.7 vCPU-hours and 5 s of an H100.", "These runs were for 5 cuts of its faces together."]}}